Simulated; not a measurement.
{"formula": "Ba2CaGa2As4", "space_group": "C2/m", "property": "Seebeck coefficient against doping and temperature", "of": {"carriers": "electrons"}, "method": {"name": "Boltzmann equation at a constant relaxation time, on r²SCAN's bands with spin–orbit coupling and without rVV10", "program": "The DFT code and BoltzTraP2 26.3.1", "known_error": "In our tests on 18 doped crystals with gaps under 1 eV in r²SCAN, it missed 76 measured coefficients by 24 μV/K in the median, and nine in ten by under 100."}, "notes": ["BoltzTraP2 interpolated the bands from 517 k-points that symmetry leaves distinct, and misses further points near the edges by about 1 meV.", "The undoped values hang on the gap, and the coefficient above all on the assumption that electrons and holes have the same relaxation time.", "Each mass is that of one parabolic band with as many electrons and the same conductivity or Seebeck coefficient. Those are of the electrons alone, and count the undoped crystal's own among them.", "While one sign of carrier conducts, the coefficient depends on how the relaxation time changes with energy, and not on its length. The second set of values has scattering in proportion to the density of states, which in doped crystals missed measurements by more, nearly always falling short, and sometimes had the wrong sign.", "Doping only moves the Fermi level in the static crystal's bands, which is crude at 10²¹ per cm³. Phonon drag and polarons are left out, and whether the crystal can be so doped or so heated isn't calculated."], "caution": "Some of these results are doubtful; see the notes after them.", "values": {"net_doping_per_cm3": [1e+18, 1e+19, 1e+20, 1e+21], "seebeck_coefficient_microvolt_per_K": {"300 K": [-358, -226, -107, -12], "600 K": [-122, -199, -172, -26], "900 K": [-89, -109, -174, -38]}, "seebeck_coefficient_with_scattering_by_density_of_states_microvolt_per_K": {"300 K": [-316, -146, -34, -26], "600 K": [-202, -193, -100, -41], "900 K": [-165, -166, -144, -50]}, "seebeck_coefficient_by_axis_microvolt_per_K": {"best conducting": {"300 K": [-395, -229, -113, -14], "600 K": [-268, -280, -181, -28], "900 K": [-209, -215, -202, -40]}, "second": {"300 K": [-245, -199, -61, 29], "600 K": [279, 145, -107, 36], "900 K": [278, 267, 39, 21]}, "third": {"300 K": [-152, -244, -102, 21], "600 K": [-80, -103, -124, 23], "900 K": [-47, -62, -46, 2]}}, "conductivity_over_relaxation_time_1e18_per_ohm_m_s": {"300 K": [0.12, 1.0, 8.6, 55], "600 K": [1.2, 1.6, 8.0, 54], "900 K": [4.3, 4.5, 8.5, 52]}, "conductivity_over_relaxation_time_by_axis_1e18_per_ohm_m_s": {"best conducting": {"300 K": [0.29, 2.5, 22, 160], "600 K": [2.5, 3.6, 21, 160], "900 K": [9.2, 10, 22, 150]}, "second": {"300 K": [0.061, 0.45, 2.6, 3.5], "600 K": [0.9, 0.77, 2.0, 3.5], "900 K": [2.9, 2.7, 2.0, 3.4]}, "third": {"300 K": [0.02, 0.14, 1.3, 2.1], "600 K": [0.28, 0.33, 1.1, 2.2], "900 K": [0.83, 0.86, 1.3, 2.3]}}, "undoped_seebeck_coefficient_microvolt_per_K": {"300 K": -186, "600 K": -109, "900 K": -86}, "undoped_seebeck_coefficient_with_scattering_by_density_of_states_microvolt_per_K": {"300 K": -366, "600 K": -202, "900 K": -165}, "undoped_seebeck_coefficient_by_axis_microvolt_per_K": {"best conducting": {"300 K": -420, "600 K": -265, "900 K": -208}, "second": {"300 K": 304, "600 K": 289, "900 K": 279}, "third": {"300 K": -76, "600 K": -72, "900 K": -45}}, "undoped_conductivity_over_relaxation_time_1e18_per_ohm_m_s": {"300 K": 0.054, "600 K": 1.2, "900 K": 4.3}, "undoped_conductivity_over_relaxation_time_by_axis_1e18_per_ohm_m_s": {"best conducting": {"300 K": 0.1, "600 K": 2.4, "900 K": 9.1}, "second": {"300 K": 0.046, "600 K": 0.93, "900 K": 2.9}, "third": {"300 K": 0.014, "600 K": 0.27, "900 K": 0.83}}, "undoped_carriers_of_each_sign_per_cm3": {"300 K": 3.7e+17, "600 K": 9.9e+18, "900 K": 4e+19}, "fermi_level_above_the_conduction_band_bottom_eV": {"300 K": [-0.05, 0.01, 0.12, 0.41], "600 K": [-0.06, -0.03, 0.09, 0.41], "900 K": [-0.04, -0.03, 0.05, 0.42]}, "conductivity_mass_in_electron_masses": {"300 K": [0.26, 0.27, 0.33, 0.51], "600 K": [0.32, 0.33, 0.36, 0.52], "900 K": [0.38, 0.38, 0.39, 0.54]}, "seebeck_mass_in_electron_masses": {"300 K": [0.52, 0.56, 0.84, 0.41], "600 K": [0.74, 0.75, 0.83, 0.43], "900 K": [0.78, 0.78, 0.78, 0.42]}, "highest_power_factor_over_relaxation_time_1e10_W_per_m_K2_s": {"300 K": 10, "600 K": 25, "900 K": 33}, "doping_at_that_power_factor_per_cm3": {"300 K": 1e+20, "600 K": 2e+20, "900 K": 2e+20}, "seebeck_coefficient_at_that_power_factor_microvolt_per_K": {"300 K": -95, "600 K": -141, "900 K": -141}, "with_a_coefficient_of_at_least_100_microvolt_per_K": {"highest_power_factor_over_relaxation_time_1e10_W_per_m_K2_s": {"300 K": 10}, "doping_at_that_power_factor_per_cm3": {"300 K": 1e+20}, "seebeck_coefficient_at_that_power_factor_microvolt_per_K": {"300 K": -101}}, "gap_of_these_bands_eV": 0.21}, "structure": {"cell": {"a": 15.885, "b": 4.15, "c": 7.72, "beta": 109.42}, "sites": [["Ba", "4i", 0.1259, 0, 0.5521], ["Ca", "2a", 0, 0, 0], ["Ga", "4i", 0.3338, 0, 0.023], ["As", "4i", 0.2106, 0, 0.1816], ["As", "4i", 0.4784, 0, 0.255]], "relaxed_in": "r²SCAN+rVV10", "starting_structure": "a calculated one from the Alexandria database"}, "ground_state": {"method": "r²SCAN+rVV10", "program": "dft", "energy_above_hull_meV_per_atom": 6, "magnetic_order": "none"}, "notes_on_the_results": {"notes": ["The undoped crystal's own electrons and holes change the coefficient by 10 μV/K or more up to 10¹⁸ per cm³ at 300 K, up to 10¹⁹ at 600 K and up to 10²⁰ at 900 K, and the second set's often at heavier doping and lower temperature too. Those values hang on the gap, and on giving electrons and holes the same relaxation time. r²SCAN usually makes a gap too narrow. HSE06 gives these bands a gap of 0.52 eV.", "The bands have a gap of 0.21 eV, against a gap of 0.22 eV without spin–orbit coupling.", "Within 0.3 eV of their bottom, the conduction bands have minima at the zone-boundary point k = (1, 0, −0.5) (one valley) and at the zone-boundary point k = (1, 0, 0) (one valley, 0.09 eV higher). Here k is in the reciprocal axes of the conventional cell. Valleys with a barrier of under 15 meV between them count as one.", "The values without an axis are for grains of all orientations side by side. In so low a symmetry the axes are the conductivity's principal ones, which are found anew at each doping and temperature. It can conduct under 5% as well along the second and along the third as it does at best, so the coefficient there is of little use, and a few carriers of the other sign can set it.", "The highest power factor is sought among the dopings of 10¹⁷ to 10²¹ per cm³ that give the coefficient the carriers' own sign, and leave the Fermi level within 0.5 eV of the gap. At 300 K its coefficient is under 100 μV/K in size, so the carriers' own conduction of heat would leave a poor thermoelectric.", "The remaining notes are on the crystal's structure and ground state.", "In r²SCAN+rVV10, a gap as narrow as this crystal's is often half the real one, or less."]}, "run_times": {"this_property": ["r²SCAN single point, 2 runs (9 atoms): 9 s (48 k-points) and 14 s (160 k-points) on 4 vCPUs (AMD EPYC).", "r²SCAN single point with band energies (9 atoms, 96 k-points, bands at 178 k-points): 12 s on 16 vCPUs (AMD EPYC).", "r²SCAN single point with band energies, 2 runs (9 atoms, 96 k-points): 16 s (bands at 15 k-points) and 18 s (bands at 41 k-points) on 4 vCPUs (AMD EPYC).", "r²SCAN+SOC single point with band energies, 4 runs (9 atoms, 80 k-points): from 19 s (bands at 50 k-points) to 81 s (bands at 188 k-points) on 16 vCPUs, summing to 3.5 min.", "BoltzTraP2, band interpolation and Boltzmann transport (9 atoms, 7 bands, 517 irreducible k-points): 15 s on 4 vCPUs (AMD EPYC).", "BoltzTraP2, band interpolation and search for valleys (9 atoms, 7 bands, 517 irreducible k-points): 12 s on 4 vCPUs (AMD EPYC).", "Together these used 65 vCPU-minutes."]}}